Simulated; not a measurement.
{"formula": "Rb2OsO2Cl4", "space_group": "I4/mmm", "property": "band gap", "method": {"name": "HSE06, without phonons or spin–orbit coupling, but for the values that name the coupling", "program": "dft", "known_error": "In our tests on 13 compounds of Ru, Rh or Os without moments, to which it gave under 2.3 eV, HSE06's gap was always wider than the measured one, by 0.35 eV on average."}, "notes": ["If this gap lies between the filled and the empty d levels of Os, excitations within that shell can absorb light far below it.", "The change that spin–orbit coupling makes to the gap is from HSE06 made self-consistent with it.", "Coordinates of k are in the reciprocal axes of the conventional cell."], "values": {"band_gap_eV": 3.2, "gap_type": "direct", "valence_top_at": "zone-boundary point k = (0.5, 0.5, 0)", "conduction_bottom_at": "zone-boundary point k = (0.5, 0.5, 0)", "least_direct_gap_eV": 3.2, "band_gap_with_spin_orbit_eV": 3.14, "gap_type_with_spin_orbit": "indirect, but nearly direct", "least_direct_gap_with_spin_orbit_eV": 3.15}, "structure": {"cell": {"a": 6.993, "c": 9.041}, "sites": [["Rb", "4d", 0, 0.5, 0.25], ["Os", "2a", 0, 0, 0], ["O", "4e", 0, 0, 0.1919], ["Cl", "8h", 0.2427, 0.2427, 0]], "relaxed_in": "r²SCAN+rVV10", "starting_structure": "a calculated one, made by putting other elements into a structure from the Materials Project or the Crystallography Open Database and relaxing it with the learned potential PET-OMat"}, "ground_state": {"method": "r²SCAN+rVV10", "program": "dft", "energy_above_hull_meV_per_atom": 4, "band_gap_eV": 1.93, "band_gap_with_spin_orbit_eV": 1.86, "magnetic_order": "none"}, "run_times": {"this_property": ["HSE06 single point with band energies (9 atoms, 75 k-points, bands at 4 k-points): 17 s on 16 vCPUs (Intel Xeon).", "HSE06 single point (9 atoms, 16 k-points): 12 s on 16 vCPUs (Intel Xeon).", "HSE06+SOC single point (9 atoms, 16 k-points): 14 s on 16 vCPUs (AMD EPYC).", "Together these used 11 vCPU-minutes."]}}